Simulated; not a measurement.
{"formula": "GaAl7N8", "space_group": "Cm", "property": "a dopant's or impurity's charge states, levels and formation energy", "of": {"defect": "Bi on Ga's site"}, "series": ["Guests on Ga's site in GaAl7N8 (Cm)", "Bi on Ga's site in different crystals"], "results": {"r²SCAN": {"method": {"name": "r²SCAN supercell at one k-point, searched from several starting structures in PBEsol, corrected for its size, and set against HSE06's band edges, with the energies of the states that are stable or nearly so from a larger supercell of 128 atoms", "program": "VASP 6.6.1 for the supercells and the alignment of the band edges, and our DFT code for the host's permittivities, gap in HSE06 and competing phases, with our own scripts for the search, the relaxations and the size correction", "known_error": "As it's run here, against 16 measured levels of s and p elements on a site (12 in Si or Ge), this method was 0.09 eV off on average, or 7% of the gap (34% at worst), where guessing mid-gap is 31% off. That passed our mark. It gave no value for 2 more. The tests of the method as it's run here weren't blind: the calculation, and our rules for which values count, were refined after results on those cases had been seen, though nothing was fitted to them. Formation energies were checked only for 8 interstitial 3d metals in Si, and were 0.43 eV (16%) from measured ones on average, and mostly too low.", "formation_energies": "They are VASP's, all lowered by 0.02 eV, which is our DFT code's difference from it on single points at a charge of +1, each with its own elements. That is because VASP's PAW files here are lighter."}, "values": {"host_band_gap_in_HSE06_eV": 5.23, "stable_charges": [2, 1, 0, -1, -2], "transition_levels": [{"charges": "+2/+1", "above_valence_band_eV": 1.82, "below_conduction_band_eV": 3.41}, {"charges": "+1/0", "above_valence_band_eV": 2.65, "below_conduction_band_eV": 2.58}, {"charges": "0/-1", "above_valence_band_eV": 4.86, "below_conduction_band_eV": 0.37}, {"charges": "-1/-2", "above_valence_band_eV": 5.15, "below_conduction_band_eV": 0.08}], "formation_energy_with_fermi_level_at_valence_band_top_eV": {"+2": 1.12, "+1": 2.94, "0": 5.59, "-1": 10.46, "-2": 15.61, "-3": 21.25}, "formation_energy_with_fermi_level_in_mid_gap_eV": 5.56, "growth_for_these_energies": {"favours_the_defect": "most", "chemical_potentials_from_elements_at_0_K_eV": {"Bi": 0.0, "Ga": -0.27}, "in_equilibrium_with": ["elemental Bi", "N₂ gas at 1000 K and 1 bar", "solid GaN from the Materials Project"]}, "unpaired_electrons": {"+2": 0, "+1": 1, "0": 0, "-1": 1, "-2": null}, "capture_of_a_carrier": {"charge_before": 0, "captures": "hole", "zero_phonon_line_eV": 2.65, "relaxation_energy_eV": 0.71, "mean_phonon_energy_meV": 67, "huang_rhys_factor": 10.6, "classical_barrier_to_nonradiative_capture_eV": 1.33, "emission_peak_if_radiative_eV": 1.94, "emission_width_at_300_K_eV": 0.55}}, "bader_charges": {"method": "Bader's partition of r²SCAN's density in our DFT code, on VASP's structures and spins, in units of e. They are usually much smaller than formal charges.", "by_the_cell's_charge": {"+2": {"guest": 1.94, "atom_that_it_replaces": 1.65, "nearest_neighbours": [{"element": "N", "count": 4, "mean_charge": -2.0, "in_the_perfect_crystal": -2.29}]}, "+1": {"guest": 1.65, "atom_that_it_replaces": 1.65, "nearest_neighbours": [{"element": "N", "count": 4, "mean_charge": -2.11, "in_the_perfect_crystal": -2.29}]}, "0": {"guest": 1.44, "atom_that_it_replaces": 1.65, "nearest_neighbours": [{"element": "N", "count": 4, "mean_charge": -2.25, "in_the_perfect_crystal": -2.29}]}, "−1": {"guest": 0.9, "atom_that_it_replaces": 1.65, "nearest_neighbours": [{"element": "N", "count": 4, "mean_charge": -2.29, "in_the_perfect_crystal": -2.29}]}, "−2": {"guest": 0.35, "atom_that_it_replaces": 1.65, "nearest_neighbours": [{"element": "N", "count": 4, "mean_charge": -2.34, "in_the_perfect_crystal": -2.29}]}}}, "second_code": {"method": "Our DFT code repeated the stable states in r²SCAN as single points on VASP's structures and spins, with its own PAW files and its own energies of the elements. It then searched each for a lower electronic state, with the spin free and the atoms held. The structures, the band edges, any change in a larger supercell and any hydrogen-like estimate are taken from the first calculation, so those aren't checked.", "levels_above_valence_band": {"(+2/+1)": {"VASP_eV": 1.82, "dft_eV": 1.9, "difference_as_percent_of_the_gap": 1.5}, "(+1/0)": {"VASP_eV": 2.65, "dft_eV": 2.68, "difference_as_percent_of_the_gap": 0.6}, "(0/−1)": {"VASP_eV": 4.86, "dft_eV": 4.86, "difference_as_percent_of_the_gap": -0.1}, "(−1/−2)": {"VASP_eV": 5.15, "dft_eV": 5.12, "difference_as_percent_of_the_gap": -0.7}}, "formation_energy_from_the_elements_in_mid_gap": {"VASP_eV": 5.84, "dft_eV": 5.83, "difference_as_percent": -0.3}, "search_by_charge": {"+2": "It found no state more than 0.05 eV lower.", "+1": "It found no state more than 0.05 eV lower.", "0": "It found no state more than 0.05 eV lower.", "−1": "It found no state more than 0.05 eV lower.", "−2": "It found no state more than 0.05 eV lower."}}, "g0w0": {"method": "Our DFT code ran G₀W₀ from r²SCAN, without spin–orbit coupling, on the host's own cell, with a k-mesh of 3×3×3, and on the defect's closed shells, with the supercell's 64 sites and one k-point. A closed shell's quasiparticle gives the level with the atoms held, and our own code corrects that for the cell's size, taking its charge as a point. VASP's energy of the relaxation that follows is added where an electron leaves, and subtracted where one arrives. A level that takes several electrons at once is the mean of its steps. These levels weren't converged in the cell's size or checked against measurements, and a d or f level can depend strongly on the functional from which G₀W₀ starts.", "host's_gap_eV": 5.96, "levels": {"(+2/+1)": {"r²SCAN's_level_as_percent_of_HSE06's_gap": 35, "G₀W₀'s_level_above_its_valence_band_eV": 2.08, "as_percent_of_its_gap": 35, "steps": [{"from_charge": 2, "to_charge": 1, "G₀W₀'s_level_with_the_atoms_held_eV": 2.75, "r²SCAN's_relaxation_energy_eV": 0.7, "change_in_a_larger_supercell_eV": 0.03}]}, "(+1/0)": {"r²SCAN's_level_as_percent_of_HSE06's_gap": 51, "G₀W₀'s_level_above_its_valence_band_eV": 2.83, "as_percent_of_its_gap": 47, "steps": [{"from_charge": 0, "to_charge": 1, "G₀W₀'s_level_with_the_atoms_held_eV": 2.09, "r²SCAN's_relaxation_energy_eV": 0.71, "change_in_a_larger_supercell_eV": 0.03}]}, "(0/−1)": {"r²SCAN's_level_as_percent_of_HSE06's_gap": 93, "G₀W₀'s_level_above_its_valence_band_eV": 5.12, "as_percent_of_its_gap": 86, "steps": [{"from_charge": 0, "to_charge": -1, "G₀W₀'s_level_with_the_atoms_held_eV": 6.07, "r²SCAN's_relaxation_energy_eV": 1.0, "change_in_a_larger_supercell_eV": 0.05}]}, "(−1/−2)": {"r²SCAN's_level_as_percent_of_HSE06's_gap": 99, "G₀W₀'s_level_above_its_valence_band_eV": 5.34, "as_percent_of_its_gap": 90, "steps": [{"from_charge": -2, "to_charge": -1, "G₀W₀'s_level_with_the_atoms_held_eV": 4.45, "r²SCAN's_relaxation_energy_eV": 0.79, "change_in_a_larger_supercell_eV": 0.1}]}}}}, "HSE06": {"method": {"name": "HSE06 supercell at one k-point, with the atoms relaxed from where r²SCAN left them after a search in PBEsol, and corrected for its size, with r²SCAN's changes of energy in a larger supercell of 128 atoms", "program": "Our DFT code, after the semilocal runs in VASP 6.6.1, with our own scripts for the search, the relaxations and the size correction", "known_error": "As it's run here, against 18 measured levels of s and p elements on a site (13 in Si or Ge), this method was 0.08 eV off on average, or 9% of the gap (36% at worst), and mostly too high, where guessing mid-gap is 32% off. That passed our mark. The tests of the method as it's run here weren't blind: the calculation, and our rules for which values count, were refined after results on those cases had been seen, though nothing was fitted to them."}, "values": {"host_band_gap_eV": 5.23, "stable_charges": [2, 1, 0, -1, -2], "transition_levels": [{"charges": "+2/+1", "above_valence_band_eV": 1.94, "below_conduction_band_eV": 3.29}, {"charges": "+1/0", "above_valence_band_eV": 2.62, "below_conduction_band_eV": 2.61}, {"charges": "0/-1", "above_valence_band_eV": 4.74, "below_conduction_band_eV": 0.49}, {"charges": "-1/-2", "above_valence_band_eV": 4.94, "below_conduction_band_eV": 0.29}], "capture_of_a_carrier": {"charge_before": 0, "captures": "hole", "zero_phonon_line_eV": 2.62, "relaxation_energy_eV": 0.73, "mean_phonon_energy_meV": 68, "huang_rhys_factor": 10.9, "classical_barrier_to_nonradiative_capture_eV": 1.22, "emission_peak_if_radiative_eV": 1.89, "emission_width_at_300_K_eV": 0.56}}}, "DD-RSH-CAM": {"method": {"name": "DD-RSH-CAM supercell at one k-point, with the atoms relaxed from where r²SCAN left them after a search in PBEsol, and corrected for its size, with r²SCAN's changes of energy in a larger supercell of 128 atoms", "program": "Our DFT code, after the semilocal runs in VASP 6.6.1, with our own scripts for the search, the relaxations and the size correction", "known_error": "As it's run here, against 16 measured levels of s and p elements on a site (13 in Si or Ge), this method was 0.10 eV off on average, or 10% of the gap (42% at worst), and mostly too high, where guessing mid-gap is 31% off. That passed our mark. It gave no value for 2 more. The tests of the method as it's run here weren't blind: the calculation, and our rules for which values count, were refined after results on those cases had been seen, though nothing was fitted to them."}, "values": {"host_band_gap_eV": 5.99, "stable_charges": [2, 1, 0, -1, -2], "transition_levels": [{"charges": "+2/+1", "above_valence_band_eV": 2.58, "below_conduction_band_eV": 3.4}, {"charges": "+1/0", "above_valence_band_eV": 3.31, "below_conduction_band_eV": 2.68}, {"charges": "0/-1", "above_valence_band_eV": 5.29, "below_conduction_band_eV": 0.7}, {"charges": "-1/-2", "above_valence_band_eV": 5.52, "below_conduction_band_eV": 0.46}]}}}, "formation_energy_from_the_elements_in_mid_gap": {"about": "The guest comes from its element at 0 K, and any atom that it replaces returns to its own, so no compound limits their chemical potentials. The Fermi level is in the middle of HSE06's gap, and each method has its own lowest charge there. The elements have r²SCAN's structures and magnetic orders in each method, but for weak moments and moves worth under 0.05 eV, and any change that r²SCAN found in a larger supercell is added in each. Unless it's noted otherwise, the r²SCAN and rev-vdW-DF2 values are VASP's, shifted by our DFT code's difference from it on single points in r²SCAN. The HSE06 value comes from the same code and supercells as its levels, with no dispersion forces. The rev-vdW-DF2 value comes from single points in VASP on r²SCAN's structures and spins, at each charge within 0.5 eV of the lowest in r²SCAN. HSE06's and rev-vdW-DF2's formation energies haven't been checked against measurements. The charge in mid-gap is +1 in r²SCAN, +1 in HSE06, 0 in rev-vdW-DF2.", "r²SCAN": {"program": "VASP, shifted towards our DFT code", "charge": 1, "energy_eV": 5.83}, "HSE06": {"program": "our DFT code", "charge": 1, "energy_eV": 6.0, "by_charge_with_fermi_level_at_valence_band_top_eV": {"+2": 1.44, "+1": 3.38, "0": 6.0, "−1": 10.74, "−2": 15.68}}, "rev-vdW-DF2": {"program": "VASP, shifted towards our DFT code", "charge": 0, "energy_eV": 5.5}, "agreement": {"on_the_sign": "they agree", "spread_eV": 0.5, "spread_as_percent_of_the_mean_size": 9}}, "explaining_quantities": {"about": "These are for the first supercell, and the charges that came out stable, except those whose energy is only an estimate. Each functional relaxes from the last one's structure, and stops once it's predicted to gain under 8 meV more (16 in r²SCAN, after its first step), so distances may be a few hundredths of an Å off its own minimum, or still the last one's. One k-point can split bonds that should be equal, by as much as 6% for a soft centre in a narrow gap, and so a splitting of that size doesn't show a real distortion. A guest's move off its site may be false too. Orbitals are Kohn–Sham ones at the supercell's one k-point, which misses the band edges, and count from that functional's own valence-band top with no correction for the cell's charge, so they aren't transition levels. The nearest atoms needn't all be bonded.", "host_band_edges_on_r²SCAN's_structure_with_the_mean_potentials_aligned": {"r²SCAN": {"valence_band_top_eV": 0.0, "conduction_band_bottom_eV": 4.48}, "HSE06": {"valence_band_top_eV": -0.63, "conduction_band_bottom_eV": 4.59}}, "host_static_permittivity_in_r²SCAN_principal_values": [8.0, 8.0, 9.3], "r²SCAN": {"moments_and_shares": "within VASP's atomic spheres", "nearest_atoms_of_the_replaced_atom_Å": {"N": [1.94, 1.94, 1.94, 1.95]}, "by_charge": {"+2": {"nearest_atoms_Å": {"N": [2.09, 2.09, 2.1, 2.12]}, "guest_off_its_site_Å": 0.02, "largest_move_of_a_host_atom_Å": 0.17, "the_cell's_moment_μB": 0, "highest_filled_orbital": {"eV": -0.31, "percent_on_the_guest": 0}, "lowest_empty_orbital": {"eV": 2.05, "percent_on_the_guest": 24}}, "+1": {"nearest_atoms_Å": {"N": [2.18, 2.18, 2.19, 2.22]}, "guest_off_its_site_Å": 0.02, "largest_move_of_a_host_atom_Å": 0.27, "the_cell's_moment_μB": 1, "moment_on_the_guest_μB": 0.05, "highest_filled_orbital": {"eV": 1.56, "percent_on_the_guest": 22}, "lowest_empty_orbital": {"eV": 2.41, "percent_on_the_guest": 22}}, "0": {"nearest_atoms_Å": {"N": [2.23, 2.23, 2.25, 2.4]}, "guest_off_its_site_Å": 0.08, "largest_move_of_a_host_atom_Å": 0.52, "the_cell's_moment_μB": 0, "highest_filled_orbital": {"eV": 1.85, "percent_on_the_guest": 20}, "lowest_empty_orbital": {"eV": 4.68, "percent_on_the_guest": 47}}, "-1": {"nearest_atoms_Å": {"N": [2.25, 2.26, 2.45, 2.47]}, "guest_off_its_site_Å": 0.27, "largest_move_of_a_host_atom_Å": 0.71, "the_cell's_moment_μB": 1, "moment_on_the_guest_μB": 0.33, "highest_filled_orbital": {"eV": 3.3, "percent_on_the_guest": 50}, "lowest_empty_orbital": {"eV": 4.34, "percent_on_the_guest": 51}}, "-2": {"is_settled": false, "nearest_atoms_Å": {"N": [2.28, 2.28, 2.44, 2.76], "Al": [2.84]}, "guest_off_its_site_Å": 0.36, "largest_move_of_a_host_atom_Å": 0.75, "the_cell's_moment_μB": 0, "highest_filled_orbital": {"eV": 3.32, "percent_on_the_guest": 51}, "lowest_empty_orbital": {"eV": 4.59, "percent_on_the_guest": 45}}}}, "HSE06": {"moments_and_shares": "Hirshfeld's and Voronoi's, in our DFT code", "nearest_atoms_of_the_replaced_atom_Å": {"N": [1.93, 1.93, 1.94, 1.95]}, "by_charge": {"+2": {"nearest_atoms_Å": {"N": [2.06, 2.06, 2.06, 2.09]}, "guest_off_its_site_Å": 0.02, "largest_move_of_a_host_atom_Å": 0.14, "the_cell's_moment_μB": 0, "highest_filled_orbital": {"eV": -0.32, "percent_on_the_guest": 0}, "lowest_empty_orbital": {"eV": 3.25, "percent_on_the_guest": 23}}, "+1": {"nearest_atoms_Å": {"N": [2.15, 2.15, 2.16, 2.2]}, "guest_off_its_site_Å": 0.02, "largest_move_of_a_host_atom_Å": 0.25, "the_cell's_moment_μB": 1, "moment_on_the_guest_μB": 0.14, "highest_filled_orbital": {"eV": 1.94, "percent_on_the_guest": 20}, "lowest_empty_orbital": {"eV": 3.44, "percent_on_the_guest": 20}}, "0": {"nearest_atoms_Å": {"N": [2.21, 2.21, 2.22, 2.4]}, "guest_off_its_site_Å": 0.08, "largest_move_of_a_host_atom_Å": 0.52, "the_cell's_moment_μB": 0, "highest_filled_orbital": {"eV": 2.12, "percent_on_the_guest": 17}, "lowest_empty_orbital": {"eV": 5.44, "percent_on_the_guest": 26}}, "-1": {"nearest_atoms_Å": {"N": [2.23, 2.23, 2.44, 2.46]}, "guest_off_its_site_Å": 0.27, "largest_move_of_a_host_atom_Å": 0.7, "the_cell's_moment_μB": 1, "moment_on_the_guest_μB": 0.35, "highest_filled_orbital": {"eV": 3.59, "percent_on_the_guest": 32}, "lowest_empty_orbital": {"eV": 5.06, "percent_on_the_guest": 30}}, "-2": {"nearest_atoms_Å": {"N": [2.25, 2.25, 2.44, 2.78]}, "guest_off_its_site_Å": 0.37, "largest_move_of_a_host_atom_Å": 0.75, "the_cell's_moment_μB": 0, "highest_filled_orbital": {"eV": 3.48, "percent_on_the_guest": 32}, "lowest_empty_orbital": {"eV": 5.36, "percent_on_the_guest": 25}}}}, "DD-RSH-CAM": {"moments_and_shares": "Hirshfeld's and Voronoi's, in our DFT code", "nearest_atoms_of_the_replaced_atom_Å": {"N": [1.93, 1.93, 1.94, 1.95]}, "by_charge": {"+2": {"nearest_atoms_Å": {"N": [2.06, 2.05, 2.06, 2.08]}, "guest_off_its_site_Å": 0.02, "largest_move_of_a_host_atom_Å": 0.14, "the_cell's_moment_μB": 0, "highest_filled_orbital": {"eV": -0.34, "percent_on_the_guest": 0}, "lowest_empty_orbital": {"eV": 4.36, "percent_on_the_guest": 24}}, "+1": {"nearest_atoms_Å": {"N": [2.15, 2.15, 2.16, 2.2]}, "guest_off_its_site_Å": 0.02, "largest_move_of_a_host_atom_Å": 0.25, "the_cell's_moment_μB": 1, "moment_on_the_guest_μB": 0.12, "highest_filled_orbital": {"eV": 2.1, "percent_on_the_guest": 22}, "lowest_empty_orbital": {"eV": 4.59, "percent_on_the_guest": 20}}, "0": {"nearest_atoms_Å": {"N": [2.2, 2.2, 2.21, 2.41]}, "guest_off_its_site_Å": 0.08, "largest_move_of_a_host_atom_Å": 0.53, "the_cell's_moment_μB": 0, "highest_filled_orbital": {"eV": 2.33, "percent_on_the_guest": 18}, "lowest_empty_orbital": {"eV": 6.35, "percent_on_the_guest": 25}}, "-1": {"nearest_atoms_Å": {"N": [2.22, 2.22, 2.45, 2.47]}, "guest_off_its_site_Å": 0.27, "largest_move_of_a_host_atom_Å": 0.7, "the_cell's_moment_μB": 1, "moment_on_the_guest_μB": 0.35, "highest_filled_orbital": {"eV": 3.76, "percent_on_the_guest": 33}, "lowest_empty_orbital": {"eV": 6.01, "percent_on_the_guest": 30}}, "-2": {"nearest_atoms_Å": {"N": [2.24, 2.24, 2.45, 2.78]}, "guest_off_its_site_Å": 0.38, "largest_move_of_a_host_atom_Å": 0.75, "the_cell's_moment_μB": 0, "highest_filled_orbital": {"eV": 3.69, "percent_on_the_guest": 33}, "lowest_empty_orbital": {"eV": 6.29, "percent_on_the_guest": 24}}}}}, "structure": {"host": {"relaxed_in": "r²SCAN", "relaxed_by": "our DFT code", "cell": {"a": 10.019, "b": 6.231, "c": 7.364, "beta": 132.87}, "sites": [["Ga", "2a", 0, 0, 0], ["Al", "2a", 0.0854, 0, 0.6667], ["Al", "2a", 0.5012, 0, 0.0005], ["Al", "2a", 0.5827, 0, 0.666], ["Al", "4b", 0.2511, 0.2502, 0.5008], ["Al", "4b", 0.3348, 0.2494, 0.1681], ["N", "2a", 0.3109, 0, 0.0007], ["N", "2a", 0.3929, 0, 0.6667], ["N", "2a", 0.8052, 0, 1], ["N", "2a", 0.8928, 0, 0.6602], ["N", "4b", 0.0613, 0.2506, 0.5008], ["N", "4b", 0.1471, 0.2548, 0.1709]], "starting_structure": "an ordered model of a disordered alloy, made by putting other elements into a structure from the Materials Project or the Crystallography Open Database and relaxing it with the learned potential PET-OMat"}, "defect_in_r²SCAN": {"supercell_vectors_Å": [[-5.009, -6.231, -5.396], [5.009, -6.231, 5.396], [-5.01, -6.231, 5.398]], "the_16_nearest_atoms_from_the_guest_by_charge_Å": {"+2": [["N", 0.65, 1.71, 1.01], ["N", 0.65, -1.71, 1.01], ["N", 0.67, 0.0, -1.99], ["N", -2.12, 0.0, 0.01], ["N", 3.04, 0.0, 0.01], ["Al", 2.58, 1.59, 0.94], ["Al", 2.58, -1.59, 0.94], ["Al", 2.6, 0.0, -1.84], ["Al", -2.59, -1.61, 0.95], ["Al", -0.03, -1.61, -2.76], ["Al", -0.03, 1.61, -2.76], ["Al", -2.59, 1.62, 0.95], ["Al", -0.02, -3.2, 0.0], ["Al", -0.02, 3.2, 0.0], ["Al", -2.6, 0.0, -1.86], ["Al", -0.03, -1.59, 2.79]], "+1": [["N", 0.71, 1.77, 1.05], ["N", 0.71, -1.77, 1.05], ["N", 0.73, 0.0, -2.06], ["N", -2.22, 0.0, 0.02], ["N", 3.07, 0.0, 0.02], ["Al", -2.59, 0.0, -1.83], ["Al", 0.01, -1.59, -2.75], ["Al", 0.01, 1.59, -2.75], ["Al", 0.01, 3.18, 0.03], ["Al", 0.01, -3.18, 0.03], ["Al", -2.58, 1.6, 0.96], ["Al", -2.58, -1.6, 0.96], ["Al", 2.59, 1.59, 0.96], ["Al", 2.59, -1.59, 0.96], ["Al", 2.61, 0.0, -1.83], ["Al", 0.01, 1.6, 2.79]], "0": [["N", 0.82, 1.78, 1.06], ["N", 0.82, -1.79, 1.06], ["N", 0.84, 0.0, -2.08], ["N", -2.4, 0.0, 0.01], ["Al", -2.56, 0.0, -1.84], ["Al", -2.55, 1.59, 0.95], ["Al", -2.55, -1.6, 0.95], ["Al", 0.1, 3.16, 0.03], ["Al", 0.1, -3.16, 0.03], ["Al", 0.1, 1.57, -2.75], ["Al", 0.1, -1.57, -2.75], ["N", 3.19, 0.0, 0.02], ["Al", 0.09, 1.6, 2.76], ["Al", 0.09, -1.61, 2.76], ["Al", 2.67, 1.58, 0.94], ["Al", 2.67, -1.59, 0.94]], "-1": [["N", 1.0, 1.63, 1.19], ["N", 1.02, -0.18, -2.0], ["N", -2.45, -0.13, 0.08], ["N", 1.01, -1.94, 1.15], ["Al", 0.22, 2.94, 0.1], ["Al", 0.22, 1.41, -2.6], ["Al", -2.45, -0.13, -1.78], ["Al", -2.44, 1.47, 1.02], ["Al", -2.4, -1.73, 1.02], ["Al", 0.24, -1.72, -2.65], ["Al", 0.24, 1.45, 2.85], ["Al", 0.25, -3.26, 0.13], ["Al", 0.25, -1.73, 2.81], ["Al", 2.84, 1.42, 1.03], ["Al", 2.86, -0.15, -1.72], ["N", 3.39, -0.14, 0.11]], "-2, not settled": [["N", 1.08, 1.57, 1.25], ["N", 1.1, -0.26, -1.98], ["N", -2.43, -0.18, 0.1], ["N", 1.15, -2.15, 1.28], ["Al", 0.26, 2.82, 0.12], ["Al", 0.27, 1.34, -2.51], ["Al", -2.38, 1.43, 1.04], ["Al", -2.39, -0.17, -1.75], ["Al", -2.3, -1.77, 1.05], ["Al", 0.31, -1.78, -2.59], ["Al", 0.31, 1.37, 2.88], ["Al", 0.32, -3.31, 0.18], ["Al", 2.9, 1.34, 1.08], ["Al", 0.32, -1.8, 2.83], ["Al", 2.92, -0.22, -1.68], ["N", -1.68, 2.94, 0.15]]}}}, "notes": {"on all the methods": ["Charges from +2 to −4 were calculated, in a supercell of 64 atoms whose images lie 9.6 Å apart. There, at one mean-value k-point, away from Γ, VASP relaxed 71 defect structures with PBEsol, and then, with r²SCAN, the best at each charge that the defect held. A relaxation stops, often at its first step in the second functional, once it is predicted to gain under 4 meV more in the first or 8 meV in the second (16 after its first step), and that gain is counted. One that runs out of steps may have up to 50 meV left. The size correction (after Kumagai and Oba) uses a static permittivity of 8.0 to 9.3 by axis. Of the structures in PBEsol, 32 began from random distortions, at charges of +2, +1, 0, −1, −2 and −3. Where PBEsol left other forms near the best there, the lowest few were relaxed in r²SCAN too. Last, three in PBEsol began from the best structure of a nearby charge. That stage found no clearly lower state that is counted.", "Only the nearest neighbours are listed, so longer bonds may be left out.", "Every value leaves out spin–orbit coupling, which in r²SCAN hardly changes the host's gap.", "The host was relaxed with its symmetry kept. On a coarser k-mesh that both codes took, VASP's gap with the supercell's PAW files differs from our DFT code's in HSE06 by −0.008 eV (−0.2%), and in DD-RSH-CAM by −0.045 eV (−0.7%). The conduction-band bottom is set by our DFT code's gap, so depths below it from VASP's cells would change by as much against VASP's own.", "DD-RSH-CAM's share of exact exchange comes from the electronic permittivity in r²SCAN, and wasn't made self-consistent. Fitted to the screening in the random-phase approximation on r²SCAN's bands, its inverse range is 1.44 Å⁻¹.", "The search can still miss a lower structure. In 91 settled defects of a random sample, twelve further random starting structures at each charge that they held lowered the least energy at some Fermi level by over 0.1 eV in 11, in r²SCAN's first supercell. The median of those falls was 0.4 eV (17% of the gap), and the largest 1.9 eV. Counting unstable charges too, 27 of 424 states fell by over 0.1 eV. This record's values include no such further random structures.", "To scale any error here, 0.1 eV is 1.9% of this crystal's gap in HSE06. The tests and other runs of ours that the methods' notes cite mostly used earlier builds of the programs."], "on r²SCAN": ["Aligned by the mean electrostatic potential, HSE06's valence-band top lies 0.63 eV below r²SCAN's, and its conduction-band bottom 0.11 eV above r²SCAN's, whose gap is 4.48 eV with the supercell's settings. Unless it is said below, a deep level stays put while those edges move, so its depth changes by that edge's shift.", "With r²SCAN, VASP also relaxed the states that are stable or nearly so in a larger supercell, of 128 atoms whose images lie 11.8 Å apart, and corrected them likewise. That changed their energies by −0.04 eV at +2, −0.01 eV at +1, +0.02 eV at 0, +0.07 eV at −1 and +0.17 eV at −2. The results include those changes, while the structures and the relaxation that follows a capture are the first cell's. Any other charge takes the change of the nearest one that was repeated. Counting from the valence-band top, the first cell alone gave (+2/+1) at 1.79 eV; (+1/0) at 2.62 eV; (0/−1) at 4.81 eV; (−1/−2) at 5.05 eV. A still larger cell might move (−1/−2) by up to as much again, either way.", "At a charge of +2, it has 4 N at 2.09 to 2.12 Å, where Ga had 4 N at 1.94 Å. At a charge of +1, with one unpaired electron and 79% of the atoms' spin on four N, it has 4 N at 2.18 to 2.22 Å, where Ga had 4 N at 1.94 Å. At a charge of 0, it has 4 N at 2.23 to 2.40 Å, where Ga had 4 N at 1.94 Å. At a charge of −1, with one unpaired electron and 74% of the atoms' spin on one Bi and one N, it has 4 N at 2.25 to 2.47 Å, where Ga had 4 N at 1.94 Å, and lies 0.3 Å off the site, and one N atom has moved 0.7 Å away from the defect's site. At a charge of −2, it has 4 N at 2.28 to 2.76 Å, where Ga had 4 N at 1.94 Å, and lies 0.4 Å off the site, and one N atom has moved 0.7 Å away from the defect's site.", "These energies put the crystal 2 meV per atom above its competing phases of other formulas, which is within the functional's error, so it is taken as level with them, which narrows the chemical potentials' range or fixes them.", "At a charge of 0 the defect can capture a hole from the valence-band top, which frees 2.65 eV. The atoms then move, by 1.6 amu^½ Å in mass-weighted distance, and give 0.71 eV to phonons, so the emission peaks at 1.94 eV. Of that relaxation, 0.20 eV is the correction for the cell's size, mostly for the ions' polarisation beyond it. The motion and its forces are only those within the cell. By the forces that set off that motion, the phonons' mean energy is 67 meV, and so the Huang–Rhys factor is 11. That makes the band 0.51 eV wide at half its height in the cold, and 0.55 eV at 300 K. The two states' parabolas cross 1.3 eV up, which is the classical barrier to capture without light. Any error in HSE06's gap passes into these energies. Stiff modes rule the phonons' mean energy, so the Huang–Rhys factor is a lower bound. In our tests of an earlier version of this method in GaN, emission peaks were 0.15 to 0.9 eV too low, or 4 to 26% of its gap.", "The spin isn't settled, since in the first supercell, with two unpaired electrons the charge of −2 lies only about 0.11 eV higher than with none. Spin–orbit coupling is left out, and could move a level in the 6p shell of Bi by half an eV or more, though hardly one in its 6s shell. That near the conduction-band bottom, and at so high a charge, (−1/−2) may not lie in the gap at all, given the error of the correction for the cell's size.", "With the Fermi level at the valence-band top, the formation energy is 27.10 eV at a charge of −4. By these runs that charge is never stable, and in a larger cell the defect may not keep it.", "N₂ is taken as no richer than at 1000 K and 1 bar, and all else is at 0 K.", "At a charge of −3, where it isn't stable, the last carriers may be the band's own, which only so small a cell holds near the defect. The size correction reaches 1.6 eV in the first supercell, so the energy at a charge of +2 is less sure. The level (−1/−2) lies inside r²SCAN's own conduction band, and would leave the gap if it moved with that edge to HSE06's. HSE06 often makes so wide a gap too narrow, by a few tenths of an eV or, in the widest, by over 2 eV, so levels may lie further from one edge or both than is given, and one just inside the true gap may be missed. The edges' error also passes into the formation energies of charged states, and of those with a shallow or localised carrier.", "The chemical potentials rest on energies at 0 K in r²SCAN, by our DFT code, of the elements, the host and any competing phases, each relaxed within its symmetry and searched for lower magnetic states in small cells. Those phases were picked from lists of known and predicted crystals by earlier calculations and learned potentials' estimates, so one may have been missed. Unmeasured cells that seem to be only the host with a little of the guest weren't counted."], "on HSE06": ["Our DFT code then relaxed the perfect cell and eight of the defect's structures in HSE06, on the same lattice. The perfect cell's atoms moved by up to 0.01 Å, which gained 0.01 eV, and the defect's structures were given the same moves beforehand. The valence-band top and the gap of 5.23 eV are HSE06's by our DFT code for the crystal's own cell, whose atoms were relaxed likewise, but on a k-mesh and with its symmetry kept. That hardly changed the gap.", "At each structure's end our DFT code searched for a lower electronic state, with the net spin free. The atoms were held in that search, so it can miss a state that is lower only once they have moved. For the states that count it found none more than 0.03 eV lower.", "With r²SCAN, VASP also relaxed the states that are stable or nearly so in a larger supercell, of 128 atoms whose images lie 11.8 Å apart, and corrected them likewise. That changed their energies by −0.04 eV at +2, −0.01 eV at +1, +0.02 eV at 0, +0.07 eV at −1 and +0.17 eV at −2. HSE06 wasn't run in that cell, and its energies at those charges are given the same changes. A still larger cell might move a level by up to as much again, either way. Any other charge takes the change of the nearest one that was repeated.", "As the Fermi level rises through the gap, the defect's charge goes from +2 to +1, then 0, then −1, then −2. (+2/+1) lies 1.94 eV above the valence-band top and 3.29 eV below the conduction-band bottom. (+1/0) lies 2.62 eV above the valence-band top and 2.61 eV below the conduction-band bottom. (0/−1) lies 4.74 eV above the valence-band top and 0.49 eV below the conduction-band bottom. (−1/−2) lies 4.94 eV above the valence-band top and 0.29 eV below the conduction-band bottom.", "Counting from the valence-band top, the study from r²SCAN's energies, in the same gap, has (+2/+1) at 1.82 eV; (+1/0) at 2.65 eV; (0/−1) at 4.86 eV; (−1/−2) at 5.15 eV.", "At a charge of +2, it has 4 N at 2.06 to 2.09 Å, where Ga had 4 N at 1.93 Å. At a charge of +1, with one unpaired electron and 82% of the atoms' spin on four N and one Bi, it has 4 N at 2.15 to 2.20 Å, where Ga had 4 N at 1.93 Å. At a charge of 0, it has 4 N at 2.21 to 2.40 Å, where Ga had 4 N at 1.93 Å. At a charge of −1, with one unpaired electron and 51% of the atoms' spin on one Bi and one N, it has 4 N at 2.23 to 2.46 Å, where Ga had 4 N at 1.93 Å, and lies 0.3 Å off the site. At a charge of −2, it has 3 N at 2.25 to 2.44 Å, where Ga had 4 N at 1.93 Å (of which 1 N is now 2.78 Å away), and lies 0.4 Å off the site, and one N atom has moved 0.7 Å away from the defect's site.", "The defect's own relaxation in HSE06 gained 0.04 eV at +2, 0.02 eV at +1, 0.02 eV at 0, 0.02 eV at −1, 0.02 eV at −2, 0.02 eV at −3 and 0.02 eV at −4.", "At a charge of 0 the defect can capture a hole from the valence-band top, which frees 2.62 eV. The atoms then move, by 1.7 amu^½ Å in mass-weighted distance, and give 0.73 eV to phonons, so the emission peaks at 1.89 eV. Of that relaxation, 0.21 eV is the correction for the cell's size, mostly for the ions' polarisation beyond it. The motion and its forces are only those within the cell. By the forces that set off that motion, the phonons' mean energy is 68 meV, and so the Huang–Rhys factor is 11. That makes the band 0.52 eV wide at half its height in the cold, and 0.56 eV at 300 K. The two states' parabolas cross 1.2 eV up, which is the classical barrier to capture without light. Any error in HSE06's gap passes into these energies. Stiff modes rule the phonons' mean energy, so the Huang–Rhys factor is a lower bound. This hybrid's light, as it's calculated here, wasn't checked against measurement.", "Spin–orbit coupling is left out, and could move a level in the 6p shell of Bi by half an eV or more, though hardly one in its 6s shell. That near the conduction-band bottom, and at so high a charge, (−1/−2) may not lie in the gap at all, given the error of the correction for the cell's size.", "The charge −1 is stable by only 0.10 eV, which is within this method's error, so it may not be stable at all. HSE06 often makes so wide a gap too narrow, by a few tenths of an eV or, in the widest, by over 2 eV, so levels may lie further from one edge or both than is given, and one just inside the true gap may be missed."], "on DD-RSH-CAM": ["Our DFT code then relaxed the perfect cell and eight of the defect's structures in DD-RSH-CAM, on the same lattice. The perfect cell's atoms moved by up to 0.01 Å, which gained 0.00 eV, and the defect's structures were given the same moves beforehand. The valence-band top and the gap of 5.99 eV are DD-RSH-CAM's by our DFT code for the crystal's own cell, whose atoms were relaxed likewise, but on a k-mesh and with its symmetry kept. That hardly changed the gap. DD-RSH-CAM's share of exact exchange falls from 100% at short range to 23% at long range, which is the inverse of the crystal's electronic permittivity, and is half way between at 0.3 Å.", "At each structure's end our DFT code searched for a lower electronic state, with the net spin free. The atoms were held in that search, so it can miss a state that is lower only once they have moved. For the states that count it found none more than 0.03 eV lower.", "With r²SCAN, VASP also relaxed the states that are stable or nearly so in a larger supercell, of 128 atoms whose images lie 11.8 Å apart, and corrected them likewise. That changed their energies by −0.04 eV at +2, −0.01 eV at +1, +0.02 eV at 0, +0.07 eV at −1 and +0.17 eV at −2. DD-RSH-CAM wasn't run in that cell, and its energies at those charges are given the same changes. A still larger cell might move a level by up to as much again, either way. Any other charge takes the change of the nearest one that was repeated.", "Counting from the valence-band top, the study from r²SCAN's energies, in HSE06's gap of 5.2 eV, has (+2/+1) at 1.82 eV; (+1/0) at 2.65 eV; (0/−1) at 4.86 eV; (−1/−2) at 5.15 eV. That puts (+2/+1) 3.41 eV, (+1/0) 2.58 eV, (0/−1) 0.37 eV and (−1/−2) 0.08 eV below HSE06's conduction-band bottom.", "At a charge of +2, it has 4 N at 2.05 to 2.08 Å, where Ga had 4 N at 1.94 Å. At a charge of +1, with one unpaired electron and 83% of the atoms' spin on four N and one Bi, it has 4 N at 2.15 to 2.20 Å, where Ga had 4 N at 1.94 Å. At a charge of 0, it has 4 N at 2.20 to 2.41 Å, where Ga had 4 N at 1.94 Å. At a charge of −1, with one unpaired electron and 53% of the atoms' spin on one Bi and one N, it has 4 N at 2.22 to 2.47 Å, where Ga had 4 N at 1.94 Å, and lies 0.3 Å off the site, and one N atom has moved 0.7 Å away from the defect's site. At a charge of −2, it has 3 N at 2.24 to 2.45 Å, where Ga had 4 N at 1.94 Å (of which 1 N is now 2.78 Å away), and lies 0.4 Å off the site, and one N atom has moved 0.7 Å away from the defect's site.", "The defect's own relaxation in DD-RSH-CAM gained 0.06 eV at +2, 0.03 eV at +1, 0.03 eV at 0, 0.03 eV at −1, 0.03 eV at −2, 0.02 eV at −3 and 0.02 eV at −4.", "Of that relaxation, 0.22 eV is the correction for the cell's size, mostly for the ions' polarisation beyond it. The motion and its forces are only those within the cell. By the forces that set off that motion, the phonons' mean energy is 68 meV, and so the Huang–Rhys factor is 11. That makes the band 0.53 eV wide at half its height in the cold, and 0.57 eV at 300 K. The two states' parabolas cross 2.2 eV up, which is the classical barrier to capture without light. Any error in DD-RSH-CAM's gap passes into these energies. Stiff modes rule the phonons' mean energy, so the Huang–Rhys factor is a lower bound. This hybrid's light, as it's calculated here, wasn't checked against measurement.", "Spin–orbit coupling is left out, and could move a level in the 6p shell of Bi by half an eV or more, though hardly one in its 6s shell.", "The charge −1 is stable by only 0.11 eV, which is within this method's error, so it may not be stable at all."]}, "run_times": ["HSE06 single point, with a search for lower states, in our DFT code, 2 runs (64 atoms): 99 to 146 s each on 8 vCPUs (AMD EPYC).", "HSE06 relaxation, with a search for lower states, in our DFT code, 9 runs (64 atoms): 53 to 944 s each on 8 vCPUs (AMD EPYC, Intel Xeon).", "HSE06 band edges of the host in our DFT code (16 atoms): 16 s on 16 vCPUs (AMD EPYC).", "HSE06 relaxation of the host's own cell in our DFT code (16 atoms): 155 s on 8 vCPUs (Intel Xeon).", "HSE06 band edges of the host in our DFT code (16 atoms): 84 s on 8 vCPUs (Intel Xeon).", "DD-RSH-CAM single point, with a search for lower states, in our DFT code, 2 runs (64 atoms): 124 to 206 s each on 8 vCPUs (AMD EPYC).", "DD-RSH-CAM relaxation, with a search for lower states, in our DFT code, 9 runs (64 atoms): 70 to 1,202 s each on 8 vCPUs (AMD EPYC, Intel Xeon).", "DD-RSH-CAM band edges of the host in our DFT code (16 atoms): 28 s on 16 vCPUs (AMD EPYC).", "DD-RSH-CAM relaxation of the host's own cell in our DFT code (16 atoms): 94 s on 8 vCPUs (AMD EPYC).", "DD-RSH-CAM band edges of the host in our DFT code (16 atoms): 79 s on 8 vCPUs (AMD EPYC).", "HSE06 single point of a reference in our DFT code, 2 runs (2 to 4 atoms): 38 to 55 s each on 8 vCPUs (AMD EPYC, Intel Xeon).", "r²SCAN single point, with a search for lower states, in our DFT code, 6 runs (64 atoms): 20 to 210 s each on 8 vCPUs (AMD EPYC, Intel Xeon).", "r²SCAN single point of a reference in our DFT code, 2 runs (2 to 4 atoms): 4 to 7 s each on 8 vCPUs (AMD EPYC).", "G₀W₀ of the host in our DFT code (16 atoms): 24 s on 16 vCPUs (AMD EPYC).", "G₀W₀ of a doped supercell in our DFT code, 3 runs (64 atoms): 37 to 304 s each on 16 vCPUs (Intel Xeon)."]}